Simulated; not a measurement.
{"formula": "CaTa2O6", "space_group": "Pm-3", "property": "dielectric response", "method": {"name": "r²SCAN perturbation theory, at 0 K", "program": "dft", "known_error": "In our tests against measurements, in r²SCAN, electronic permittivities under 5, in transition metals' compounds, were typically 10% off (4 crystals)."}, "notes": ["The indices and the reflectance, at normal incidence, hold well below the gap and above the vibrations, and the polarisability is by Clausius and Mossotti's relation.", "Tensors have x along a and y in the plane of a and b, and a Born tensor is that of the atom at its site's listed position, with a row for each direction of the field. An element's sites are numbered in the structure's order.", "The listed frequencies are harmonic, at Γ and transverse, with each degenerate set given once, and a negative one is imaginary. Stability away from Γ wasn't calculated.", "The values leave out spin–orbit coupling.", "The remaining notes are on the crystal's structure and ground state.", "A real form can lie above another if it is made at high pressure or temperature. DFT can also misrank two forms, as r²SCAN puts rutile above anatase, and hcp Co above bcc.", "The gap in r²SCAN is typically 20 to 30% too narrow, by our tests.", "With spin–orbit coupling a gap in r²SCAN is usually too narrow, so it needn't be nearer the real one than the gap without."], "caution": "The crystal's structure or ground state is in some doubt; see the notes after the results.", "structure": {"cell": {"a": 7.781}, "sites": [["Ca", "1a", 0, 0, 0], ["Ca", "3c", 0, 0.5, 0.5], ["Ta", "8i", 0.2508, 0.2508, 0.2508], ["O", "12j", 0, 0.2227, 0.2747], ["O", "12k", 0.5, 0.2896, 0.2173]], "relaxed_in": "r²SCAN", "starting_structure": "a calculated one from the Materials Project"}, "values": {"static_permittivity": null, "electronic_permittivity": 4.9, "ionic_permittivity": null, "refractive_index": 2.21, "principal_refractive_indices": [2.214, 2.214, 2.214], "birefringence": 0.0, "reflectance_below_the_gap": 0.143, "electronic_polarisability_Å3_per_formula_unit": 15.9, "static_permittivity_tensor": null, "electronic_permittivity_tensor": [[4.9, 0, 0], [0, 4.9, 0], [0, 0, 4.9]], "born_charges_e": [{"site": "Ca1", "mean": 2.47}, {"site": "Ca2", "mean": 2.54, "tensor": [[2.53, 0, 0], [0, 2.15, 0], [0, 0, 2.94]]}, {"site": "Ta", "mean": 8.21, "tensor": [[8.21, 0.59, -0.5], [-0.5, 8.21, 0.59], [0.59, -0.5, 8.21]]}, {"site": "O1", "mean": -3.14, "tensor": [[-6.18, 0, 0], [0, -1.65, -0.31], [0, -0.15, -1.58]]}, {"site": "O2", "mean": -3.18, "tensor": [[-6.12, 0, 0], [0, -1.68, 0.26], [0, 0.39, -1.73]]}], "infrared_active_frequencies_cm-1": [-87, -77, 113, 134, 157, 183, 223, 265, 289, 324, 340, 376, 381, 444, 572, 887], "permittivity_that_each_adds": null, "other_optical_frequencies_cm-1": [42, 55, 60, 62, 64, 130, 179, 190, 208, 235, 269, 294, 301, 334, 357, 411, 428, 447, 492, 518, 519, 544, 551, 628, 648, 930, 963], "highest_polar_longitudinal_frequency_cm-1": 889}, "ground_state": {"method": "r²SCAN", "program": "dft", "energy_above_hull_meV_per_atom": 87, "magnetic_order": "none"}, "notes_on_the_results": {"notes": ["The static permittivity is too unsure to count as a result. A vibration at Γ is imaginary, at 87i cm⁻¹, so in r²SCAN the crystal would distort, unless zero-point motion or heat holds it. The ions' response holds only at a minimum. Moving the atoms along the vibration at 87i cm⁻¹ would lower the space group to Pmm2 or R3, or further, depending on how its components are combined. From the electrons and the real vibrations alone, the static permittivity would be 52.5.", "The lowest optical vibration's kinetic energy is 52% Ca and 40% O, and the highest one's 100% O.", "By site, the lowest vibration's kinetic energy is 42% Ca2, 28% O1 and 12% O2.", "The structure's symmetry forbids piezoelectricity.", "The remaining notes are on the crystal's structure and ground state.", "The crystal lies 87 meV per atom above another structure of this formula, a measured one (COD 9012587) in space group Pnma.", "The ground state's band edges weren't searched for again with spin–orbit coupling, so its gap with that may be too wide."]}, "run_times": {"this_property": ["r²SCAN DFPT Γ-point phonons, permittivity and Born charges with their ground state (36 atoms, 32 k-points, 144-point k-mesh for the field's response in a reduced basis): 3.9 min on one H100 GPU."]}}